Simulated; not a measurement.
{"formula": "InTi2F8", "space_group": "Immm", "property": "Bader charges", "method": {"name": "r²SCAN+U (U = 1.4 eV on Ti), with Bader's analysis of the density", "program": "our DFT code", "known_error": "In our tests on over 100 crystals, our DFT code's and VASP's mean charges of an element differed by 0.01 e in the median, and by about 0.3 e at most, in perchlorates, where our DFT code's match a calculation with all the electrons."}, "notes": ["Sites are numbered by element in the order of the structure's list, and are given only where an element's atoms differ by 0.05 e or more.", "A Bader charge is not an oxidation state: in a salt it's usually smaller, and in an alloy it also counts how the atoms share the space.", "Our own script averages the atoms' charges, and gives any maximum of the density on a bond between two like atoms of a non-metal or metalloid to those atoms.", "Electrons between the atoms, as in an electride, count as an atom's unless the density has a maximum there.", "The remaining notes are on the crystal's structure and ground state.", "r²SCAN+U can choose the wrong magnetic order, or give one to a crystal that really has none.", "A U can give moments to a compound with one d electron that really has none, as it does the metal SrVO₃, and VO₂, whose ions really pair.", "With a U, an order of the d orbitals can distort a crystal far more than it really does."], "caution": "The crystal's structure or ground state is in some doubt; see the notes after the results.", "structure": {"cell": {"a": 3.923, "b": 5.933, "c": 15.789}, "sites": [["In", "2a", 0, 0, 0], ["Ti", "4i", 0, 0, 0.3409], ["F", "4i", 0, 0, 0.2272], ["F", "4j", 0.5, 0, 0.3417], ["F", "8l", 0, 0.2505, 0.4083]], "relaxed_in": "r²SCAN+U (U = 1.4 eV on Ti)", "starting_structure": "a calculated one from the Alexandria database"}, "values": {"mean_charges_e": {"In": 1.01, "Ti": 2.36, "F": -0.72}, "charges_of_unlike_sites_e": {"F1": -0.68, "F2": -0.75, "F3": -0.72}, "mean_basin_volumes_Å3": {"In": 28.2, "Ti": 8.3, "F": 16.9}}, "ground_state": {"method": "r²SCAN+U", "program": "our DFT code", "energy_above_hull_meV_per_atom": 141, "magnetic_order": "ferromagnetic", "kind_of_order_is_decided_in_this_method": false}, "notes_on_the_results": {"notes": ["The remaining notes are on the crystal's structure and ground state.", "The crystal's relaxation moved far from the starting structure.", "The crystal's relaxation began in space group P-3m1 with 11 atoms in the primitive cell, and didn't keep that symmetry.", "The magnetic order is undecided, since the lowest states are too close to rank with confidence.", "The ground state's Fermi level lies about 0.4 eV above a gap of about 1.4 eV, with 1 electron between them for every 11 atoms, and about 0.5 eV below a gap of about 0.5 eV, with 1 hole between them for every 11 atoms.", "The crystal comes out as a metal with its U, which suits insulators: a U favours moments, and an order of charges or orbitals that would open a gap can be missed."]}, "run_times": {"this_property": ["Our DFT code, r²SCAN+U single point with Bader charges (11 atoms, 504 k-points, spin-polarised): 53 s on 16 vCPUs (AMD EPYC)."]}}